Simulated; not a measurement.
{"formula": "BaTm2ZnO5", "space_group": "Pnma", "property": "band gap", "method": {"name": "HSE06, without phonons or spin–orbit coupling", "program": "our DFT code"}, "notes": ["Real 4f levels can lie within the gap, and absorb light below it.", "The remaining notes are on the crystal's structure and ground state.", "Tm is calculated as trivalent, with its 4f electrons held in the core, so their moment and levels are left out. Its PAW file is pslibrary's, regenerated with an added f projector that was set by agreement with VASP.", "Tm's empty 4f level may really lie below the conduction band, and narrow the gap."], "values": {"band_gap_eV": 4.73, "gap_type": "direct", "valence_top_at": "Γ", "conduction_bottom_at": "Γ", "least_direct_gap_eV": 4.73}, "structure": {"cell": {"a": 12.168, "b": 5.64, "c": 6.968}, "sites": [["Ba", "4c", 0.1008, 0.25, 0.0781], ["Tm", "4c", 0.2079, 0.25, 0.6213], ["Tm", "4c", 0.4256, 0.25, 0.9012], ["Zn", "4c", 0.349, 0.25, 0.3092], ["O", "4c", 0.3979, 0.25, 0.5787], ["O", "8d", 0.0659, 0.5006, 0.6639], ["O", "8d", 0.2246, 0.5004, 0.3617]], "relaxed_in": "r²SCAN", "starting_structure": "a measured one from the Crystallography Open Database"}, "ground_state": {"method": "r²SCAN", "program": "our DFT code", "energy_above_hull_meV_per_atom": 3, "band_gap_eV": 3.68, "magnetic_order_without_4f_moments": "none"}, "notes_on_the_results": {"on_the_method": {"known_error": "In our tests on crystals other than halides to which it gave 4 to 6 eV, HSE06 missed 14 measured band gaps by 0.4 eV on average, nearly always too narrow, and 28 edges of absorption by as much, either way."}}, "run_times": {"this_property": ["Our DFT code, HSE06 single point with band energies (36 atoms, 18 k-points, bands at 5 k-points): 8.6 min on 16 vCPUs (AMD EPYC)."]}}